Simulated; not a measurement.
{"formula": "La4O3N2", "space_group": "C2/m", "property": "elastic stiffness", "method": {"name": "r²SCAN, from the stresses under strains of about 1% with the atoms relaxed, at 0 K", "program": "dft", "known_error": "In our tests of r²SCAN on semiconductors and insulators without moments, the bulk modulus was typically 6% from the measured one (167 crystals), and the shear modulus 4%, mostly too high (57)."}, "notes": ["The constants are the independent ones, in Voigt's notation, with x along a and y in the plane of a and b.", "The first three moduli are a polycrystal's, as Hill's means of Reuss's and Voigt's bounds, and they give the sound speeds and the Debye temperature. The hydrostatic bulk modulus is a single crystal's, in the limit of zero pressure. The minimum conductivity is Cahill's estimate of what vibrations alone would carry in the same solid fully disordered, at high temperature, and isn't the crystal's.", "An elastically stable crystal can still have unstable vibrations.", "The remaining notes are on the crystal's structure and ground state.", "The gap in r²SCAN is typically 20 to 30% too narrow, by our tests."], "structure": {"cell": {"a": 12.205, "b": 3.696, "c": 9.392, "beta": 124.7}, "sites": [["La", "4i", 0.2506, 0, 0.336], ["La", "4i", 0.4189, 0, 0.1158], ["O", "2a", 0, 0, 0], ["O", "4i", 0.1888, 0, 0.83], ["N", "4i", 0.3603, 0, 0.6423]], "relaxed_in": "r²SCAN", "starting_structure": "a calculated one from the Alexandria database"}, "values": {"bulk_modulus_GPa": 92.1, "shear_modulus_GPa": 37.6, "young_modulus_GPa": 99.2, "poisson_ratio": 0.32, "elastically_stable": true, "elastic_constants_GPa": {"C11": 146, "C12": 49.0, "C13": 75.2, "C22": 177, "C23": 62.0, "C33": 134, "C44": 43.2, "C55": 48.7, "C66": 21.9, "C15": -3.9, "C25": -3.3, "C35": 4.9, "C46": 9.2}, "density_g_per_cm3": 6.02, "hydrostatic_bulk_modulus_GPa": 91.9, "bulk_modulus_bounds_GPa": [91.9, 92.2], "shear_modulus_bounds_GPa": [34.3, 40.8], "universal_anisotropy_index": 0.95, "bulk_over_shear_modulus": 2.45, "young_moduli_along_x_y_z_GPa": [102, 146, 85.4], "linear_compressibilities_along_x_y_z_per_TPa": [3.78, 3.25, 3.85], "longitudinal_sound_speed_km_per_s": 4.86, "transverse_sound_speed_km_per_s": 2.5, "mean_sound_speed_km_per_s": 2.8, "debye_temperature_K": 310, "minimum_lattice_thermal_conductivity_W_per_m_K": 0.76}, "ground_state": {"method": "r²SCAN", "program": "dft", "energy_above_hull_meV_per_atom": 97, "magnetic_order": "none"}, "run_times": {"this_property": ["r²SCAN relaxation in a fixed cell for the elastic constants, 9 runs (9 atoms, 108 k-points): from 8 s (3 steps) to 18 s (5 steps) on 16 vCPUs (AMD EPYC), summing to 1.9 min."]}}